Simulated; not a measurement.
{"formula": "Na2YF6", "space_group": "P-62m", "property": "Bader charges", "method": {"name": "r²SCAN, with Bader's analysis of the density", "program": "our DFT code", "known_error": "In our tests on over 100 crystals, our DFT code's and VASP's mean charges of an element differed by 0.01 e in the median, and by about 0.3 e at most, in perchlorates, where our DFT code's match a calculation with all the electrons."}, "notes": ["Sites are numbered by element in the order of the structure's list, and are given only where an element's atoms differ by 0.05 e or more.", "A Bader charge is not an oxidation state: in a salt it's usually smaller, and in an alloy it also counts how the atoms share the space.", "Our own script averages the atoms' charges, and gives any maximum of the density on a bond between two like atoms of a non-metal or metalloid to those atoms.", "Electrons between the atoms, as in an electride, count as an atom's unless the density has a maximum there.", "The remaining notes are on the crystal's structure and ground state.", "r²SCAN can give a metal moments that are too large, or that the real one lacks, and can choose the wrong order."], "caution": "The crystal's structure or ground state is in some doubt; see the notes after the results.", "values": {"mean_charges_e": {"Na": 0.91, "Y": 2.4, "F": -0.7}, "charges_of_unlike_sites_e": {"F1": -0.73, "F2": -0.67}, "mean_basin_volumes_Å3": {"Na": 8.1, "Y": 11.2, "F": 13.6}}, "structure": {"cell": {"a": 5.972, "c": 3.531}, "sites": [["Na", "2c", "1/3", "2/3", 0], ["Y", "1b", 0, 0, 0.5], ["F", "3f", 0.2508, 0, 0], ["F", "3g", 0.6223, 0, 0.5]], "relaxed_in": "r²SCAN", "starting_structure": "a calculated one from the Alexandria database"}, "ground_state": {"method": "r²SCAN", "program": "our DFT code", "energy_above_hull_meV_per_atom": 70, "magnetic_order": "ferromagnetic", "kind_of_order_is_decided_in_this_method": false}, "notes_on_the_results": {"notes": ["The remaining notes are on the crystal's structure and ground state.", "The magnetic order is undecided, since the lowest states are too close to rank with confidence.", "The crystal's carriers and moments are those of holes in its anions' p bands. A functional without exact exchange spreads such holes too far, and so can a hybrid on the same symmetric structure. A real crystal would probably trap them, on single anions or in bonds between two, and not be a magnetic metal."]}, "run_times": {"this_property": ["Our DFT code, r²SCAN single point with Bader charges (9 atoms, 1,600 k-points, spin-polarised): 36 s on 16 vCPUs (Intel Xeon)."]}}